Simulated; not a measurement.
{"formula": "Mg2HfO4", "space_group": "C2/m", "property": "point defect", "of": {"defect": "Li on Mg's site"}, "method": {"name": "DD-RSH-CAM supercell at one k-point, with the atoms held where r²SCAN left them after a search in PBEsol, and corrected for its size", "program": "VASP 6.6.1, with our DFT code for the band gap and the permittivities, and pydefect 0.10.1 for the correction", "known_error": "Four deep acceptors' levels were 0.4 to 1.2 eV deeper than measured."}, "notes": ["Charges from +1 to −1 were calculated, in a supercell of 63 atoms whose images lie 9.8 Å apart. There, at one mean-value k-point, away from Γ, VASP relaxed nine defect structures with PBEsol, and then, with r²SCAN, the best at each charge that the defect held. A relaxation stops, often at its first step in the second functional, once it is predicted to gain under 4 meV more in the first or 8 meV in the second, and that gain is counted. One that runs out of steps may have up to 50 meV left. The size correction (after Kumagai and Oba) uses a static permittivity of 5.6 to 19.1 by axis.", "VASP then ran DD-RSH-CAM on three of the defect's structures and on the perfect cell, with the atoms held. Those are the states that were stable in r²SCAN or might become so, and the hybrid hasn't tested any other charge. The valence-band top is the perfect cell's highest level, moved by r²SCAN's step from its k-point to the true top, and the gap of 7.4 eV is DD-RSH-CAM's by our DFT code. These values leave out spin–orbit coupling, which hardly changes the ground state's gap. DD-RSH-CAM's share of exact exchange falls from 100% at short range to 31% at long range, which is the inverse of the crystal's electronic permittivity, and is half way between at 0.3 Å. Where a band edge is made of d levels whose shell isn't full, DD-RSH-CAM's gap can be far too wide: by 1 to 3 eV in the monoxides from MnO to NiO (Liu et al., 2020, J. Phys.: Condens. Matter 32, 015502). In our tests it is 0.7 eV too wide in TiO₂, whose shell is empty, and in LiCoO₂, whose cobalt has no moment, it is 6.5 eV where HSE06 gives 4.2.", "This Li has no valence electron left to give once the defect's charge is −1, so at +1 the further holes are on the host's atoms. Only the nearest neighbours are listed, so longer bonds may be left out.", "The remaining notes are on the crystal's structure and ground state.", "The gap in r²SCAN is typically 20 to 30% too narrow, by our tests."], "caution": "Some of these results are doubtful; see the notes after them.", "values": {"host_band_gap_eV": 7.43, "stable_charges": [1, 0, -1], "further_charges_may_be_stable": true, "transition_levels": [{"charges": "+1/0", "above_valence_band_eV": 1.01, "below_conduction_band_eV": 6.42}, {"charges": "0/-1", "above_valence_band_eV": 2.31, "below_conduction_band_eV": 5.12}]}, "structure": {"cell": {"a": 10.979, "b": 3.302, "c": 5.133, "beta": 106.39}, "sites": [["Mg", "4i", 0.3538, 0, 0.4777], ["Hf", "2a", 0, 0, 0], ["O", "4i", 0.1628, 0, 0.3217], ["O", "4i", 0.4478, 0, 0.2057]], "relaxed_in": "r²SCAN", "starting_structure": "a calculated one from the Alexandria database"}, "ground_state": {"method": "r²SCAN", "program": "our DFT code", "energy_above_hull_meV_per_atom": 90, "magnetic_order": "none"}, "notes_on_the_results": {"notes": ["As the Fermi level rises through the gap, the defect's charge goes from +1 to 0, then −1. (+1/0) lies 1.01 eV above the valence-band top and 6.42 eV below the conduction-band bottom. (0/−1) lies 2.31 eV above the valence-band top and 5.12 eV below the conduction-band bottom.", "Counting from the valence-band top, the study from r²SCAN's energies, in HSE06's gap of 5.5 eV, has (0/−1) at 1.36 eV. That puts (0/−1) 4.13 eV below HSE06's conduction-band bottom. That study's energy at a charge of 0 isn't plain r²SCAN's, whose self-interaction tends to spread a carrier. The trapped hole's energy is taken from its orbital, as calculated in the same structure without that carrier.", "At a charge of −1, it has 5 O at 2.00 to 2.52 Å, where Mg had 5 O at 1.96 to 2.32 Å. At a charge of 0, with one unpaired electron and 80% of the atoms' spin on one O, it has 4 O at 1.95 to 2.01 Å, where Mg had 5 O at 1.96 to 2.32 Å (of which 1 O is now 2.70 Å away). At a charge of +1, it has 5 O at 1.86 to 2.17 Å, where Mg had 5 O at 1.96 to 2.32 Å, and lies 0.4 Å off the site, and one O atom has moved 0.9 Å off its site, and two O have formed a bond of 1.58 Å.", "At a charge of +1, DD-RSH-CAM leaves a force of 1.8 eV/Å, net of any in the perfect cell, on an atom, so that state might gain up to some tenths of an eV by relaxing. With self-interaction taken out, the study in r²SCAN traps a hole 1.36 eV from the valence-band top, at a charge of 0. Methods can differ by half an eV or more on such a carrier, even on one structure.", "No starting structure put a second hole into the first one's distortion, so a state with two may lie lower than any here, which would deepen its level or add one.", "In the study in r²SCAN, the last hole at a charge of +1 is bound hardly more deeply, if at all, than one that traps itself in the perfect crystal, which gains 0.77 eV with its self-interaction avoided. So it may belong or pass to the host, and that charge may not be stable."]}, "run_times": {"this_property": ["Our DFT code, r²SCAN DFPT permittivity and Born charges with their ground state (7 atoms, 120 k-points, further k-points of its own for the field's response): 9 s on 16 vCPUs (AMD EPYC).", "Our DFT code, RPA@r²SCAN dielectric matrix at one q-point with its ground state (7 atoms, 6 k-points, 801 empty bands, 150 eV screening cutoff): 11 s on 4 vCPUs (AMD EPYC).", "Our DFT code, DD-RSH-CAM single point (7 atoms, 72 k-points): 13 s on 16 vCPUs (AMD EPYC).", "Our DFT code, DD-RSH-CAM's screened stand-in single point with band energies (7 atoms, 72 k-points, bands at 1 k-point): 20 s on 16 vCPUs (AMD EPYC).", "Our DFT code, r²SCAN single point (7 atoms, 120 k-points): 6 s on 4 vCPUs (AMD EPYC).", "Our DFT code, HSE06 single point with band energies (7 atoms, 72 k-points, bands at 1 k-point): 24 s on 16 vCPUs (AMD EPYC).", "Our DFT code, r²SCAN single point with band energies (7 atoms, 225 k-points, bands at 4 k-points): 8 s on 4 vCPUs (AMD EPYC).", "Our DFT code, r²SCAN DFPT Γ-point phonons, permittivity and Born charges with their ground state (7 atoms, 120 k-points, further k-points of its own for the field's response): 14 s on 16 vCPUs (AMD EPYC).", "pydefect, finite-size charge corrections, 19 runs: 2 to 4 s each on 4 vCPUs (AMD EPYC), summing to 56 s.", "Its runs, timed or not, include those on the perfect crystal, and the semilocal search for the defect's structures."]}}